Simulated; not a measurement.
{"formula": "K2Ca(CO3)2", "space_group": "R-3m", "property": "the elastic constants, and the bulk, shear and Young's moduli", "method": {"name": "small strains, starting from the crystal as relaxed in LDA", "program": "our DFT code", "run_in": "LDA", "as_run": ["Our DFT code strained the relaxed crystal, in LDA."], "by_quantity": ["bulk modulus: LDA, Hill's mean"], "in_general": "The cell is strained slightly along each independent direction, its atoms are relaxed, and the elastic constants are read from the stresses, in the ground state's own method and magnetic order. The moduli are Hill's means for a dense polycrystal at 0 K. They say how a perfect crystal gives at first, and nothing of when it yields or breaks. Our DFT code, VASP or ABINIT gives the forces and stresses, and our own scripts fit the constants to them. Outside our DFT code they also relax the atoms, and they correct VASP's stress for its cutoff."}, "notes": ["Our DFT code strained the relaxed crystal, in LDA."], "caution": "Some of these results are doubtful; see the notes after them.", "values": {"bulk_modulus_in_GPa": 63, "shear_modulus_in_GPa": 25, "Young's_modulus_in_GPa": 66}, "structure": {"cell": {"a": 5.287, "c": 17.406}, "sites": [["K", "6c", 0, 0, 0.208], ["Ca", "3a", 0, 0, 0], ["C", "6c", 0, 0, 0.414], ["O", "18h", 0.1401, 0.8599, 0.5856]], "relaxed_in": "LDA", "starting_structure": "a measured one from the Crystallography Open Database"}, "notes_on_the_results": {"notes": ["Elastic constants in GPa (atoms relaxed under strains of about 1%, x along a and y in the plane of a and b): C₁₁ = 146, C₁₂ = 51.6, C₁₃ = 41.4, C₃₃ = 62.8, C₄₄ = 13.3, C₁₄ = −4.8.", "A polycrystal, by Hill's mean: bulk modulus 63.1 GPa, shear modulus 24.9 GPa, Young's modulus 65.9 GPa, Poisson's ratio 0.33. The crystal is so anisotropic that the mean is only a rough guide, since Reuss's and Voigt's bounds put the shear modulus between 20.3 and 29.4 GPa."]}, "run_times": {"this_calculation": ["Our DFT code, LDA relaxation in a fixed cell for the elastic constants, 4 runs (11 atoms, 196 k-points, 6 steps): 5 to 8 s each on 16 vCPUs, summing to 25 s.", "Our DFT code, LDA relaxation in a fixed cell for the elastic constants (11 atoms, 196 k-points, 1 step): 3 s on 4 vCPUs (AMD EPYC).", "Together these used 6.9 vCPU-minutes."]}}